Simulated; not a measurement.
{"formula": "CsGd2CuS4", "space_group": "Cmcm", "property": "magnetic ordering temperature, exchange couplings and magnons", "method": {"name": "r²SCAN+rVV10 fit to collinear orders' energies, with a classical Monte Carlo", "program": "The DFT code and UppASD 6.0.2", "known_error": "Our tests had too few crystals with such spins to give its error."}, "notes": ["The couplings are from the energies of collinear orders, with the relaxed crystal held. 17 runs were made, in cells of up to 32 atoms. The k-meshes have 12 to 24 points.", "The magnons are from linear spin-wave theory without anisotropy.", "The Curie–Weiss temperature is much rougher than an ordering temperature, and can have the wrong sign where couplings compete.", "A coupling's neighbours are the number of such pairs that an atom of its first site has, on average.", "With the same couplings, quantum spins S would have mean-field and Curie–Weiss temperatures (S + 1)/S times as large as these classical ones.", "The model leaves out the spins' dipolar energy, which matters where they order at a few kelvin.", "The remaining notes are on the crystal's structure and ground state.", "The gap in r²SCAN+rVV10 is typically 20 to 30% too narrow, by our tests.", "r²SCAN+rVV10 can choose the wrong magnetic order, or give one to a crystal that really has none."], "caution": "Some of these results are doubtful; see the notes after them.", "structure": {"cell": {"a": 4.013, "b": 14.076, "c": 13.833}, "sites": [["Cs", "4c", 0, 0.1043, 0.25], ["Gd", "8f", 0, 0.3658, 0.0603], ["Cu", "4c", 0, 0.8308, 0.25], ["S", "4a", 0, 0, 0], ["S", "4c", 0, 0.4163, 0.25], ["S", "8f", 0, 0.2572, 0.6077]], "relaxed_in": "r²SCAN+rVV10", "starting_structure": "a calculated one, made by putting other elements into a structure from the Materials Project or the Crystallography Open Database and relaxing it with the learned potential PET-OMat"}, "values": {"neel_temperature_K": 9.8, "mean_field_temperature_K": 15, "curie_weiss_temperature_K": -19, "model_keeps_the_order": true, "magnon_bandwidth_meV": 1.2, "fastest_magnon_speed_km_per_s": 0.59, "slowest_magnon_speed_km_per_s": 0.39, "mean_spins_with_what_they_induce_μB": {"Gd": 7.0}, "chief_couplings": [{"pair": "Gd–Gd", "distance_Å": 4.01, "neighbours": 2, "spins": "parallel", "J_meV": -0.21}, {"pair": "Gd–Gd", "distance_Å": 4.13, "neighbours": 1, "spins": "opposed", "J_meV": -0.25}, {"pair": "Gd–Gd", "distance_Å": 4.17, "neighbours": 2, "spins": "opposed", "J_meV": -1.14}, {"pair": "Gd–Gd", "distance_Å": 5.25, "neighbours": 1, "spins": "opposed", "J_meV": -0.55}, {"pair": "Gd–Gd", "distance_Å": 5.76, "neighbours": 2, "spins": "opposed", "J_meV": -0.59}, {"pair": "Gd–Gd", "distance_Å": 6.61, "neighbours": 2, "spins": "opposed", "J_meV": -0.04}, {"pair": "Gd–Gd", "distance_Å": 7.32, "neighbours": 4, "spins": "parallel", "J_meV": 0.0}, {"pair": "Gd–Gd", "distance_Å": 7.9, "neighbours": 4, "spins": "parallel", "J_meV": -0.03}]}, "ground_state": {"method": "r²SCAN+rVV10", "program": "dft", "energy_above_hull_meV_per_atom": 0, "magnetic_order": "antiferromagnetic"}, "notes_on_the_results": {"notes": ["They are fitted to E = −Σ J e·e over pairs of unit vectors, so a positive J favours parallel spins. There are 9 couplings, out to 7.9 Å, which take in those of longer bonds. Of the couplings, 1 is too small to tell from none, and taken as none. The fit has no separate term for one bond within that reach, at 7.05 Å, so its coupling is either missing or taken in by others. The model lacks a coupling between spins two steps apart along a row of neighbours, at 8.0 Å, which no order in a merely doubled cell can show. The fit misses the energies by 0.01 meV per spin, where those energies span 4.3 meV per spin.", "All of one atom's couplings add up to: Gd +3.80 meV. In such a sum each counts as positive where it favours this order. In the model, parallel spins lie 4.3 meV per spin above this order, with the structure held.", "In the model this order is stable against every small turn, so no spiral, canting or other order lies lower. But the coupling that the model lacks, two steps along a row, can turn such an order into a spiral, and usually lowers the ordering temperature. So a spiral isn't ruled out for the crystal."]}, "run_times": {"this_property": ["r²SCAN+rVV10 single point, 4 runs (16 atoms, 24 k-points, spin-polarised): 24 to 40 s each on 4 vCPUs (Intel Xeon), summing to 2.0 min.", "r²SCAN+rVV10 single point, 13 runs (32 atoms, spin-polarised): from 17 s (12 k-points) to 36 s (24 k-points) on 16 vCPUs (Intel Xeon), summing to 5.7 min.", "UppASD, classical Heisenberg Monte Carlo temperature scan with the model's ground state and spin waves (4 spins and 36 couplings per cell, supercells of some thousands of spins): 29 s on 16 vCPUs (AMD EPYC).", "Together these used 1.8 vCPU-hours."]}}